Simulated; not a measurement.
{"formula": "YFeSi2", "space_group": "P2_1/m", "property": "surface energy and work function", "of": {"face": "(1 0 -1)", "termination": "Y, with Fe at 0.51 Å beneath it as cut"}, "method": {"name": "r²SCAN on a slab", "program": "dft", "known_error": "In our r²SCAN tests on four faces of Fe and Ni, work functions were 0.25 to 1.0 eV too low, and Fe's mean surface energy matched measurement; other magnets' are untested."}, "notes": ["The slab was started in the crystal's magnetic order, and no other was tried at the face.", "The surface stress is rough: in our test on one face of a metal, it went from 0.8 to 1.9 N/m with the mesh and the thickness.", "The moments are sizes, for each element's outermost atoms, however deep those lie. Each is within a sphere whose radius is about 0.4 of its atom's shortest bond, so a change in that bond at the face changes the value by that alone.", "The cut breaks 18.7 Y–Si (2.98 to 3.13 Å), 12.5 Y–Fe (3.03 to 3.05 Å) and 6.2 Fe–Si (2.24 Å) bonds per nm², for the two new faces together.", "The slab is bare and stoichiometric. A learned potential (PET-OMat) chose its cut and starting positions, from which r²SCAN relaxed it. A reconstruction may have been missed, and no other thickness was tried."], "caution": "The crystal's structure or ground state is in some doubt; see the notes after the results.", "structure": {"cell": {"a": 4.259, "b": 3.958, "c": 7.946, "beta": 103.48}, "sites": [["Y", "2e", 0.1058, 0.25, 0.2076], ["Fe", "2e", 0.3848, 0.25, 0.6109], ["Si", "2e", 0.4558, 0.25, 0.9024], ["Si", "2e", 0.8274, 0.25, 0.505]], "relaxed_in": "r²SCAN", "starting_structure": "a calculated one, made by putting other elements into a structure from the Materials Project or the Crystallography Open Database and relaxing it with the learned potential PET-OMat", "slab": {"atoms": 96, "thickness_A": 12.2, "surface_cell": {"a": 7.92, "b": 16.66, "gamma": 103.7}}}, "values": {"surface_energy_J_per_m2": 1.71, "work_function_eV": 2.92, "tensile_surface_stress_averaged_over_directions_N_per_m": -0.5, "outer_atoms_move_out_from_slab_middle_A": {"Y": -0.26}, "moment_within_spheres_of_topmost_atoms_μB": {"Fe": 2.31}, "their_moment_within_spheres_in_the_crystal_μB": {"Fe": 0.82}}, "ground_state": {"method": "r²SCAN", "program": "dft", "energy_above_hull_meV_per_atom": 0, "magnetic_order": "antiferromagnetic"}, "notes_on_the_results": {"notes": ["Another cut of this face gives 1.94 J/m².", "The remaining notes are on the crystal's structure and ground state.", "Learned potentials relaxed some other structures of this formula and put them higher, and DFT didn't calculate them, so one may still be lower.", "DFT often gives a metal weak moments that the real one lacks, so this one's may not be real.", "In its magnetic order, a distortion shifts atoms by up to 0.01 Å, which is averaged out in the structure that is given."]}, "run_times": {"this_property": ["The learned potential PET-OMat, first guess at the structure, which DFT may not use (32 atoms): 8 s on 4 vCPUs (AMD EPYC).", "The learned potential PET-OMat, screening and relaxations of candidate slabs, 4 runs: from 41 s (at most 96 atoms, 1 face) to 3.8 min (at most 160 atoms, 8 faces) on 16 vCPUs, summing to 7.8 min.", "r²SCAN relaxation in a fixed cell, 4 runs (spin-polarised, cell with vacuum): from 89 s (64 atoms, 20 k-points, 5 steps) to 8.3 min (96 atoms, 15 k-points, 7 steps) on 16 vCPUs, summing to 18 min.", "r²SCAN single point, 7 runs (spin-polarised): from 2.8 min (32 atoms, 448 k-points) to 24 min (96 atoms, 28 k-points, cell with vacuum) on 16 vCPUs, summing to 67 min.", "Together these used 25 vCPU-hours.", "These runs were for 4 cuts of its faces together."]}}